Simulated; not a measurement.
{"material": "Ccce AuSn₄(001) on P6₃/mmc C(0001)", "family": "joints between two conductors", "design": {"substrate": "C P6_3/mmc", "film": "AuSn4", "fit": 1}, "method": "One abrupt interface between two stoichiometric slabs in vacuum, at 0 K, with the film strained to the substrate. Indices are on the axes of each space group's standard setting. Each crystal was relaxed beforehand in r²SCAN+rVV10 in VASP. The learned potential PET-MAD ranked its faces and endings, and with D3 chose the arrangement, and but for magnetic metals and some other magnets set the film's thinning and inner displacements and each slab's far face, which DFT holds as they are. r²SCAN+rVV10 in our DFT code (PAW, 480 eV, dipole correction) relaxed up to 6 Å on each side of the interface, and the same atoms of each slab alone, for up to three pairs of endings. The values are those of the pair with the highest work of separation less the cost of its two cuts, which is the potential's less what the bare slabs gain in DFT.", "check_against_measurements": {"summary": "The works were compared with published values for 30 pairs. The 6 pairs of solid elements, whose values rest on estimated surface energies, were 0.27 J/m² off (root mean square), but the 24 of a metal on a carbide, nitride or boride, mostly measured as liquid drops and then raised by 28% (the median by which the solid metals' calculated surface energies exceed their liquids' measured surface tensions), were 1.3 J/m² too high on average, and their differences hardly beat predicting none (1.15 against 1.26 J/m²). The work functions of 41 faces, nearly all of elements, were 0.31 eV off, and 0.11 eV too low on average. Works between other compounds, and the distance, are unchecked. About a fifth of the library was added after this comparison: most of its magnets, ordered alloys and semimetals, every crystal of over 24 atoms, and those with Pr, Nd or a noble gas.", "properties": {"work of separation": {"bar": "missed, with an error in a change of 1.18 J/m², against a bar of 0.45 and 1.44 for predicting no change", "least_change_taken_as_resolved": "1.45 J/m²"}, "contact potential": {"bar": "missed, with an error in a change of 0.41 eV, against a bar of 0.30 and 0.82 for predicting no change", "least_change_taken_as_resolved": "0.45 eV"}}}, "warnings": ["Nothing tests how far the two crystals would react in time, or whether this interface could be grown. Other faces, endings or oxygen contents can give very different values."], "caution": "Some of these results are doubtful; see the notes after them.", "substrate": {"formula": "C", "space_group": "P6_3/mmc", "lattice_lengths_A": [2.456, 2.456, 6.64], "face": "(0001)", "cells_in_the_ending": 1, "outer_planes_before_relaxing": "C₂, C₂ at 3.3 Å", "bare_work_function_eV": 4.3}, "film": {"formula": "AuSn4", "space_group": "Ccce", "lattice_lengths_A": [6.533, 11.803, 6.516], "face": "(001)", "cells_in_the_ending": 1, "outer_planes_before_relaxing": "Sn₂, Au at 1.1 Å, Sn₂ at 2.2 Å", "on_the_relaxed_bare_face": "each element's outermost atom lies at a depth of 0.0 Å for Sn and 1.4 Å for Au", "note": "The lattice lengths are the unstrained crystal's, and the bare levels the strained film's.", "bare_work_function_eV": 4.39}, "fit": "1 cell of AuSn₄(001) on 7 of C(0001), with [1-10] along [5-4-10], in 36.6 Å² and 76 atoms; the film is strained by −0.5% and −4.6% in the plane and +2.9% along its normal", "values": {"work_of_separation_J_per_m2": 0.28, "shortest_distance_across_A": 3.58, "contact_potential_eV": 0.09}, "standard_errors": {"contact_potential_eV": 0.09}, "definitions": {"work_of_separation_J_per_m2": "The energy to part the interface into two relaxed slabs, with the film still strained.", "shortest_distance_across_A": "The shortest distance between an atom of the substrate and one of the film.", "contact_potential_eV": "The film's work function less the substrate's, on the bare faces that join.", "standard_errors": "Rough allowances for tied endings, a field in a slab, charge in r²SCAN's bands or a semimetal's gap on the k-mesh. They aren't statistical, and leave out the method's own error."}, "search": ["the learned potential PET-MAD, with D3's dispersion, relaxed 32 placings, and has a work of separation of 0.13 J/m² for this one", "C ends, before relaxing and in one cell of its face, in C₂, C₂ at 3.3 Å", "AuSn₄ ends, before relaxing and in one cell of its face, in Sn₂, Au at 1.1 Å, Sn₂ at 2.2 Å"], "other_endings": [], "bonding": "shortest distance across 3.58 Å (Sn–C, the film's atom first); contacts within 1.17 times their covalent radii and 0.7 Å of both atoms' shortest: none", "structure": {"cell_A": [[-1.228, 6.381, 0.0], [-4.912, -4.254, 0.0], [0.0, 0.0, 40.32]], "symbols": "C C C C C C C C C C C C C C C C C C C C C C C C C C C C C C C C C C C C C C C C C C C C C C C C C C C C C C C C Sn Sn Au Sn Sn Sn Sn Au Sn Sn Sn Sn Au Sn Sn Sn Sn Au Sn Sn", "substrate_atoms": 56, "positions_from_the_learned_potential_A": [[-3.7, -2.13, 7.1], [-3.7, -0.71, 7.1], [-3.69, -2.13, 10.6], [-2.46, -1.42, 10.6], [-3.64, -2.09, 14.08], [-3.64, -0.67, 14.08], [-3.62, -2.08, 17.48], [-2.39, -1.38, 17.47], [-4.93, -0.0, 7.1], [-4.93, 1.41, 7.1], [-4.92, -0.0, 10.6], [-3.69, 0.71, 10.6], [-4.87, 0.04, 14.08], [-4.87, 1.45, 14.08], [-4.85, 0.04, 17.48], [-3.62, 0.75, 17.47], [-2.48, -0.0, 7.1], [-2.48, 1.41, 7.1], [-2.46, -0.0, 10.6], [-1.23, 0.71, 10.6], [-2.41, 0.04, 14.08], [-2.41, 1.45, 14.08], [-2.39, 0.04, 17.47], [-1.16, 0.75, 17.47], [-3.7, 2.12, 7.1], [-3.7, 3.54, 7.1], [-3.69, 2.12, 10.6], [-2.46, 2.83, 10.6], [-3.64, 2.16, 14.08], [-3.64, 3.58, 14.08], [-3.62, 2.17, 17.48], [-2.39, 2.88, 17.48], [-0.02, -0.0, 7.1], [-4.93, -2.84, 7.1], [-0.01, -0.0, 10.6], [-4.92, 2.83, 10.6], [-6.09, 2.16, 14.08], [-4.87, -2.8, 14.08], [-6.08, 2.17, 17.48], [-4.85, 2.88, 17.48], [-1.25, 2.12, 7.1], [-1.25, 3.54, 7.1], [-1.23, 2.12, 10.6], [-4.92, -1.42, 10.6], [-1.18, 2.16, 14.08], [-1.18, 3.58, 14.08], [-1.16, 2.17, 17.48], [-4.85, -1.37, 17.48], [-2.48, 4.25, 7.1], [-1.25, -0.71, 7.1], [-2.46, 4.25, 10.6], [-1.23, 4.96, 10.6], [-2.41, 4.29, 14.08], [-1.18, -0.67, 14.08], [-2.39, 4.3, 17.48], [-1.17, 5.01, 17.48], [-4.77, -1.67, 33.21], [-1.34, 5.7, 33.22], [-2.44, -1.17, 31.86], [-1.66, 1.45, 31.13], [-4.45, 2.58, 31.14], [-4.23, -0.78, 29.8], [-1.87, 4.82, 29.8], [-4.89, -3.3, 28.78], [-2.61, 0.6, 27.65], [-3.49, 3.44, 27.66], [-5.07, -1.53, 26.52], [-5.94, 1.31, 26.52], [-2.44, -1.18, 25.41], [-1.78, 1.33, 24.37], [-4.32, 2.69, 24.37], [-4.12, -0.68, 23.06], [-1.98, 4.71, 23.05], [-4.89, -3.3, 22.3], [-2.33, 0.49, 21.0], [-3.78, 3.57, 20.99]], "relaxed_positions_A": [[-3.7, -2.13, 7.1], [-3.7, -0.71, 7.1], [-3.69, -2.13, 10.6], [-2.46, -1.42, 10.6], [-3.63, -2.11, 14.03], [-3.63, -0.69, 14.03], [-3.63, -2.08, 17.42], [-2.4, -1.37, 17.41], [-4.93, -0.0, 7.1], [-4.93, 1.41, 7.1], [-4.92, -0.0, 10.6], [-3.69, 0.71, 10.6], [-4.86, 0.02, 14.03], [-4.86, 1.44, 14.03], [-4.86, 0.05, 17.43], [-3.63, 0.76, 17.42], [-2.48, -0.0, 7.1], [-2.48, 1.41, 7.1], [-2.46, -0.0, 10.6], [-1.23, 0.71, 10.6], [-2.4, 0.02, 14.03], [-2.4, 1.44, 14.03], [-2.4, 0.05, 17.41], [-1.17, 0.76, 17.42], [-3.7, 2.12, 7.1], [-3.7, 3.54, 7.1], [-3.69, 2.12, 10.6], [-2.46, 2.83, 10.6], [-3.63, 2.14, 14.03], [-3.63, 3.56, 14.03], [-3.63, 2.17, 17.42], [-2.4, 2.88, 17.42], [-0.02, -0.0, 7.1], [-4.93, -2.84, 7.1], [-0.01, -0.0, 10.6], [-4.92, 2.83, 10.6], [-6.09, 2.14, 14.03], [-4.86, -2.82, 14.03], [-6.08, 2.17, 17.42], [-4.86, 2.88, 17.42], [-1.25, 2.12, 7.1], [-1.25, 3.54, 7.1], [-1.23, 2.12, 10.6], [-4.92, -1.42, 10.6], [-1.18, 2.14, 14.03], [-1.18, 3.56, 14.03], [-1.17, 2.17, 17.42], [-4.86, -1.37, 17.43], [-2.48, 4.25, 7.1], [-1.25, -0.71, 7.1], [-2.46, 4.25, 10.6], [-1.23, 4.96, 10.6], [-2.41, 4.27, 14.03], [-1.18, -0.69, 14.03], [-2.4, 4.3, 17.42], [-1.17, 5.01, 17.43], [-4.77, -1.67, 33.25], [-1.34, 5.7, 33.26], [-2.43, -1.18, 31.9], [-1.66, 1.45, 31.17], [-4.45, 2.58, 31.18], [-4.23, -0.78, 29.84], [-1.87, 4.82, 29.84], [-4.89, -3.3, 28.81], [-2.61, 0.6, 27.69], [-3.49, 3.44, 27.69], [-5.07, -1.53, 26.55], [-5.94, 1.31, 26.55], [-2.43, -1.17, 25.46], [-1.77, 1.33, 24.38], [-4.33, 2.7, 24.38], [-4.09, -0.68, 23.07], [-2.01, 4.72, 23.06], [-4.89, -3.3, 22.31], [-2.3, 0.45, 20.96], [-3.81, 3.63, 20.94]], "largest_force_eV_per_A": 0.023}, "notes_on_the_results": {"warnings": ["C has few states at its Fermi level, which its faces, strain or doping can therefore move, and it's calculated without spin–orbit coupling. On this k-mesh its slab shows a gap of 0.17 eV, within which that level is unsure, and the standard errors allow half of it."]}, "run_times": ["structure search with the learned potential PET-MAD and D3 (76 atoms): 345 s on 16 vCPUs (AMD EPYC).", "r²SCAN+rVV10 relaxation of a slab in our DFT code, 3 runs (20 to 76 atoms): 37 to 139 s each on 16 vCPUs (AMD EPYC, Intel Xeon).", "r²SCAN+rVV10 single point of a slab in our DFT code, 3 runs (20 to 76 atoms): 75 to 240 s each on 16 vCPUs (AMD EPYC, Intel Xeon)."]}